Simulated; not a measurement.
{"series": "Loss of an alkene from X in ZrCl3X, in the gas", "what_changes": "the ligand X", "about": "These values are gathered from the members' own records, and the series may have further members that aren't given here. A pair of members is compared in the methods that have both. The methods disagree on it if two put it in opposite orders, each by more than any stated margin, and it's otherwise too close to tell if one is within that margin. Signs are counted likewise. A percentage is null where the mean size is within the margin. Agreement between methods doesn't show that they're right.", "quantities": [{"quantity": "the reaction's enthalpy at 298 K, in kJ/mol", "methods_and_checks": ["Single points, in Gaussian bases, on PBE0-D3(BJ) structures, with shared vibrational and spin–orbit terms. CCSD(T) is in a triple-zeta basis, with MP2's correction to quadruple zeta. A member may never have been made. The check that follows covers only the members that are marked as within it. On 16 measured enthalpies of reductive elimination (of H2, CH4, SiH4 or a halogen, mostly from groups 13 and 14), ωB97M-V is off by a mean of 11 kJ/mol (3.7%), and passes the marks that were set beforehand."], "members": [{"member": "ZrCl3(NHEt) (X = NHEt, ethylamido)", "ωB97M-V": 74.3, "PBE0-D3(BJ)": 90.4, "r²SCAN-D4": 81.1, "ωB97M(2)": 79.0, "CCSD(T)": 74.5}, {"member": "ZrCl3(NHiPr) (X = NHiPr, isopropylamido)", "ωB97M-V": 77.1, "PBE0-D3(BJ)": 89.2, "r²SCAN-D4": 80.9, "ωB97M(2)": 83.0, "CCSD(T)": 79.9}, {"member": "ZrCl3(NHtBu) (X = NHtBu, tert-butylamido)", "ωB97M-V": 76.9, "PBE0-D3(BJ)": 84.9, "r²SCAN-D4": 77.0, "ωB97M(2)": 83.5, "CCSD(T)": 81.8}, {"member": "ZrCl3(NEtMe) (X = NEtMe, ethylmethylamido)", "ωB97M-V": 88.3, "PBE0-D3(BJ)": 103.0, "r²SCAN-D4": 94.1, "ωB97M(2)": 93.6, "CCSD(T)": 88.6}, {"member": "ZrCl3(NEt2) (X = NEt2, diethylamido)", "ωB97M-V": 83.4, "PBE0-D3(BJ)": 98.1, "r²SCAN-D4": 88.7, "ωB97M(2)": 88.7, "CCSD(T)": 84.0}, {"member": "ZrCl3(NiPr2) (X = NiPr2, diisopropylamido)", "ωB97M-V": 80.5, "PBE0-D3(BJ)": 89.7, "r²SCAN-D4": 80.0, "ωB97M(2)": 86.3, "CCSD(T)": 83.2}, {"member": "ZrCl3(OEt) (X = OEt, ethoxo)", "ωB97M-V": 71.3, "PBE0-D3(BJ)": 87.0, "r²SCAN-D4": 80.3, "ωB97M(2)": 76.9, "CCSD(T)": 71.3}, {"member": "ZrCl3(OiPr) (X = OiPr, isopropoxo)", "ωB97M-V": 78.5, "PBE0-D3(BJ)": 90.1, "r²SCAN-D4": 84.9, "ωB97M(2)": 85.2, "CCSD(T)": 81.0}, {"member": "ZrCl3(OtBu) (X = OtBu, tert-butoxo)", "ωB97M-V": 83.3, "PBE0-D3(BJ)": 90.8, "r²SCAN-D4": 87.4, "ωB97M(2)": 91.0, "CCSD(T)": 87.9}, {"member": "ZrCl3(StBu) (X = StBu, tert-butanethiolato)", "ωB97M-V": 77.8, "PBE0-D3(BJ)": 88.1, "r²SCAN-D4": 79.7, "ωB97M(2)": 83.4, "CCSD(T)": 81.7}], "agreement": {"margin": 4.0, "all methods": {"on_each_member's_sign": {"agree": 10, "disagree": 0}, "on_each_pair's_order": {"agree": 12, "disagree": 1, "too_close_to_tell": 32}}, "PBE0-D3(BJ) against ωB97M-V": {"on_each_member's_sign": {"agree": 10, "disagree": 0}, "on_each_pair's_order": {"agree": 16, "disagree": 0, "too_close_to_tell": 29}, "mean_difference": 12.0, "mean_absolute_difference_as_percent_of_the_mean_size": 15.2, "mean_absolute_difference_in_changes_between_members_as_percent_of_their_mean_size": 66.4}, "r²SCAN-D4 against ωB97M-V": {"on_each_member's_sign": {"agree": 10, "disagree": 0}, "on_each_pair's_order": {"agree": 20, "disagree": 0, "too_close_to_tell": 25}, "mean_difference": 4.27, "mean_absolute_difference_as_percent_of_the_mean_size": 5.5, "mean_absolute_difference_in_changes_between_members_as_percent_of_their_mean_size": 62.4}, "ωB97M(2) against ωB97M-V": {"on_each_member's_sign": {"agree": 10, "disagree": 0}, "on_each_pair's_order": {"agree": 26, "disagree": 0, "too_close_to_tell": 19}, "mean_difference": 5.92, "mean_absolute_difference_as_percent_of_the_mean_size": 7.5, "mean_absolute_difference_in_changes_between_members_as_percent_of_their_mean_size": 17.1}, "CCSD(T) against ωB97M-V": {"on_each_member's_sign": {"agree": 10, "disagree": 0}, "on_each_pair's_order": {"agree": 24, "disagree": 0, "too_close_to_tell": 21}, "mean_difference": 2.25, "mean_absolute_difference_as_percent_of_the_mean_size": 2.8, "mean_absolute_difference_in_changes_between_members_as_percent_of_their_mean_size": 38.4}}}, {"quantity": "the saddle point's enthalpy over the separate reactants at 298 K, in kJ/mol", "methods_and_checks": ["Single points, in Gaussian bases, on PBE0-D3(BJ) structures, with shared vibrational and spin–orbit terms. CCSD(T) is in a triple-zeta basis, with MP2's correction to quadruple zeta. A member may never have been made. The check that follows covers only the members that are marked as within it. A check on 9 measured activation energies (of β-hydride elimination from alkyls of B, Al and Ga, and of the decay of SiH4, Si2H6 and GeH4) missed its marks, as only 5 gave a saddle in PBE0. With ωB97M-V added for such saddles, 9 of the same cases give one, and ωB97M-V is off by a mean of 10 kJ/mol (6.3%), and most on Si2H6, whose saddle lies under its products. Its changes between like molecules are 83% off, and too few are clear for a verdict."], "members": [{"member": "ZrCl3(NHEt) (X = NHEt, ethylamido)", "ωB97M-V": 308.4, "PBE0-D3(BJ)": 302.0, "r²SCAN-D4": 285.0, "ωB97M(2)": 307.6, "CCSD(T)": 306.8}, {"member": "ZrCl3(NHiPr) (X = NHiPr, isopropylamido)", "ωB97M-V": 283.0, "PBE0-D3(BJ)": 278.0, "r²SCAN-D4": 261.6, "ωB97M(2)": 284.3, "CCSD(T)": 286.7}, {"member": "ZrCl3(NHtBu) (X = NHtBu, tert-butylamido)", "ωB97M-V": 256.3, "PBE0-D3(BJ)": 253.3, "r²SCAN-D4": 236.8, "ωB97M(2)": 259.9, "CCSD(T)": 265.6}, {"member": "ZrCl3(NEtMe) (X = NEtMe, ethylmethylamido)", "ωB97M-V": 312.7, "PBE0-D3(BJ)": 304.5, "r²SCAN-D4": 286.5, "ωB97M(2)": 310.3, "CCSD(T)": 309.2}, {"member": "ZrCl3(NEt2) (X = NEt2, diethylamido)", "ωB97M-V": 308.5, "PBE0-D3(BJ)": 300.5, "r²SCAN-D4": 282.3, "ωB97M(2)": 305.4, "CCSD(T)": 304.4}, {"member": "ZrCl3(NiPr2) (X = NiPr2, diisopropylamido)", "ωB97M-V": 276.4, "PBE0-D3(BJ)": 267.9, "r²SCAN-D4": 248.7, "ωB97M(2)": 274.7, "CCSD(T)": 278.1}, {"member": "ZrCl3(OEt) (X = OEt, ethoxo)", "ωB97M-V": 251.9, "PBE0-D3(BJ)": 251.9, "r²SCAN-D4": 237.3, "ωB97M(2)": 248.5, "CCSD(T)": 254.8}, {"member": "ZrCl3(OiPr) (X = OiPr, isopropoxo)", "ωB97M-V": 222.9, "PBE0-D3(BJ)": 223.2, "r²SCAN-D4": 208.5, "ωB97M(2)": 220.9, "CCSD(T)": 230.0}, {"member": "ZrCl3(OtBu) (X = OtBu, tert-butoxo)", "ωB97M-V": 192.3, "PBE0-D3(BJ)": 192.5, "r²SCAN-D4": 178.5, "ωB97M(2)": 192.8, "CCSD(T)": 204.3}, {"member": "ZrCl3(StBu) (X = StBu, tert-butanethiolato)", "ωB97M-V": 157.8, "PBE0-D3(BJ)": 153.6, "r²SCAN-D4": 140.4, "ωB97M(2)": 164.2, "CCSD(T)": 170.4}], "agreement": {"margin": 4.0, "all methods": {"on_each_member's_sign": {"agree": 10, "disagree": 0}, "on_each_pair's_order": {"agree": 41, "disagree": 0, "too_close_to_tell": 4}}, "PBE0-D3(BJ) against ωB97M-V": {"on_each_member's_sign": {"agree": 10, "disagree": 0}, "on_each_pair's_order": {"agree": 41, "disagree": 0, "too_close_to_tell": 4}, "mean_difference": -4.28, "mean_absolute_difference_as_percent_of_the_mean_size": 1.7, "mean_absolute_difference_in_changes_between_members_as_percent_of_their_mean_size": 6.9}, "r²SCAN-D4 against ωB97M-V": {"on_each_member's_sign": {"agree": 10, "disagree": 0}, "on_each_pair's_order": {"agree": 42, "disagree": 0, "too_close_to_tell": 3}, "mean_difference": -20.5, "mean_absolute_difference_as_percent_of_the_mean_size": 8.0, "mean_absolute_difference_in_changes_between_members_as_percent_of_their_mean_size": 10.4}, "ωB97M(2) against ωB97M-V": {"on_each_member's_sign": {"agree": 10, "disagree": 0}, "on_each_pair's_order": {"agree": 43, "disagree": 0, "too_close_to_tell": 2}, "mean_difference": -0.16, "mean_absolute_difference_as_percent_of_the_mean_size": 1.0, "mean_absolute_difference_in_changes_between_members_as_percent_of_their_mean_size": 5.9}, "CCSD(T) against ωB97M-V": {"on_each_member's_sign": {"agree": 10, "disagree": 0}, "on_each_pair's_order": {"agree": 43, "disagree": 0, "too_close_to_tell": 2}, "mean_difference": 4.01, "mean_absolute_difference_as_percent_of_the_mean_size": 2.3, "mean_absolute_difference_in_changes_between_members_as_percent_of_their_mean_size": 12.0}}}]}